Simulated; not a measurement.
{"material": "amorphous SiO₂/largely crystalline HfO₂ with an oxide layer of 75% Ti and 25% Yb", "family": "dipole layers between amorphous silica and largely crystalline hafnia", "design": {"dopant": "Ti", "codopant": "Yb", "share": 25}, "added_cations_1e14_per_cm2": {"Ti": 5.44, "Yb": 1.81}, "method": "Learned potentials made this structure. NEP89 quenched the two films, and PET-MAD relaxed them, and then, with every mass set to 25 u, melted the middle of the stack at 5000 K, held it at 3200 K for 4.5 ps, cooled it to 1400 K in 9 ps and then to 100 K, and relaxed it. r²SCAN in VASP at 420 eV (PAW, Γ point, dipole correction) then relaxed it for up to 12 steps, towards 0.12 eV/Å. Atoms tagged 0 stayed where the potentials put them, and those tagged 2 moved as one body. A threshold shift is the vacuum step of a blank, which is the same stack with a layer of HfO₂, less this stack's. The learned potential is poor for open 4f shells, so it melted Lu in place of Yb, and only the DFT relaxation tells the two apart. There Yb is trivalent, with its 4f electrons held in the core, so their levels are left out of the gap. Our DFT code has no PAW file of Eu, Gd or Yb with 4f in the core, so VASP calculated these cells. The undoped ones are our DFT code's.", "check_against_measurements": "This method missed its check: for six elements, differences between mean shifts were 0.32 V off, where 0.25 was allowed and predicting no change gives 0.44. That supports a large change's direction, and not its size. The other quantities are unchecked. Measured with Ti alone, in other stacks: about +0.25 V for 1 nm of its oxide (Maeng et al., Applied Physics Letters 96, 082905, 2010). No measured shift was compared for Yb.", "limits": "There is no silicon channel, gate metal or fixed charge, and the layer was put at the interface by hand. The potentials have no explicit long-range electrostatics. PET-MAD's energies favour large dipoles more than r²SCAN's do, so it probably exaggerates differences between layers. The slab's free faces can set its gap. The melt's height is fixed by an assumed volume for each oxide, which the added thickness mostly repeats.", "note": "This is one small glass. Its step scatters from glass to glass by 0.6 to 1.2 V, depending on the layer, so only the mean of many is a prediction. A state's shares are of its weight inside VASP's PAW spheres, and another division would give other shares.", "zero_of_the_shifts": "The blank only adds HfO₂ to HfO₂, which should shift nothing, yet its vacuum step lies 0.26 ± 0.05 V from that of the stack with no layer, for an unknown cause. So the zero of these shifts is unsure by about that much, and those from the blank were mostly more negative than the measured ones. This layer's mean shift is negative from the blank and positive from the stack with no layer, so the calculation doesn't show which way it moves a threshold.", "threshold_shift_of_all_cells_V": {"mean": -0.087, "standard_error": 0.07, "cells": 126, "mean_from_the_stack_with_no_layer": 0.182}, "r2SCAN": {"vacuum_step_hafnia_less_silica_eV": -0.289, "slab_gap_eV": 3.016, "highest_filled_state_shares": {"O": 0.93, "Si": 0.0, "Hf": 0.03, "Ti": 0.01, "Yb": 0.02}, "lowest_empty_state_shares": {"O": 0.08, "Si": 0.0, "Hf": 0.05, "Ti": 0.88, "Yb": 0.0}, "threshold_shift_V": -0.766, "largest_force_left_eV_per_angstrom": 0.219, "dopants": {"Ti": {"effective_coordination_number": 4.65, "oxygen_bond_angstrom": 1.899, "share_of_its_oxygens_on_Si": 0.19, "share_of_its_oxygens_on_Hf": 0.73}, "Yb": {"effective_coordination_number": 4.24, "oxygen_bond_angstrom": 2.123, "share_of_its_oxygens_on_Si": 0.44, "share_of_its_oxygens_on_Hf": 0.56}}, "Si_O_Si_bridges": 42, "oxygens_on_one_Si": 11, "O_O_bonds": 0}, "structure_from_the_learned_potentials": {"cell_angstrom": [10.5, 10.5, 29.0], "elements": "O Si O O O Si Si Si Si O O Si O O Si O O Si O O O Si O O O O O Si Si Si O O O O O Si O Si O Si O O O Si Si O O O Si Si O O Si O Si O O O O O O Si O O Si O O O O O O Si Hf O O Hf O Hf O Hf O O Hf O Hf O O O O O Hf Hf Hf O O Hf O O O Hf O Hf O Hf O O O O Hf Hf Hf Hf O Hf O O O Hf O O O O O Hf O Hf O O O O Hf O O O O Hf O O O O O Hf O O O O O O O O O O Ti Ti Ti O O Ti O Ti O O Ti O Yb Yb O", "tags": "00010110100001111010110111100011010001011100000110011110100001100101011122221121112222111111222122112222111122111222211221212211111221112122221111111111111111111111111", "positions_angstrom": [[9.705, 2.914, 5.271], [5.353, 4.503, 6.682], [2.316, 9.972, 5.796], [5.915, 3.834, 10.641], [0.91, 6.389, 7.612], [0.219, 8.78, 9.206], [5.869, 8.015, 13.549], [0.956, 6.766, 6.012], [6.163, 5.187, 14.423], [6.154, 0.969, 7.877], [7.594, 1.298, 5.709], [10.492, 2.656, 8.421], [0.578, 3.699, 7.326], [7.545, 8.833, 10.013], [4.692, 2.738, 10.936], [1.63, 7.876, 9.629], [2.601, 10.243, 10.283], [9.18, 1.547, 6.048], [5.422, 10.137, 10.066], [6.654, 5.392, 6.303], [0.751, 4.091, 11.945], [2.558, 8.724, 10.868], [1.204, 1.643, 8.799], [9.217, 2.359, 12.331], [10.448, 5.722, 14.243], [5.111, 1.829, 12.155], [6.192, 5.723, 16.018], [7.882, 5.614, 7.308], [3.874, 9.891, 6.332], [2.011, 6.292, 8.797], [9.429, 0.309, 16.608], [6.92, 6.254, 10.128], [5.508, 2.968, 6.165], [2.55, 5.784, 12.594], [10.183, 0.298, 5.698], [0.75, 9.684, 6.261], [4.953, 0.424, 5.63], [7.969, 7.399, 9.529], [9.308, 1.839, 7.646], [2.202, 4.667, 11.505], [0.061, 10.039, 10.192], [3.348, 3.585, 11.303], [0.666, 5.363, 5.189], [6.073, 1.426, 6.312], [3.725, 6.947, 6.495], [9.153, 5.271, 6.463], [5.13, 4.514, 8.303], [1.968, 5.233, 9.94], [10.441, 2.817, 11.394], [10.303, 4.247, 6.005], [4.221, 5.457, 6.037], [9.959, 3.181, 9.861], [1.267, 0.667, 10.112], [4.31, 8.38, 13.938], [6.357, 4.802, 9.454], [3.804, 10.355, 7.897], [7.562, 1.144, 14.073], [2.442, 7.147, 5.559], [4.506, 8.368, 6.258], [0.769, 9.697, 7.894], [0.193, 8.203, 5.795], [6.682, 9.769, 10.999], [6.299, 8.911, 12.295], [7.91, 7.113, 7.958], [4.909, 0.551, 8.846], [4.992, 4.152, 14.241], [7.689, 4.542, 8.529], [4.364, 1.917, 9.553], [3.37, 6.848, 8.091], [9.533, 5.376, 16.57], [9.644, 7.62, 9.556], [8.512, 0.928, 12.755], [0.865, 6.558, 23.372], [0.857, 2.556, 21.804], [0.865, 5.082, 21.988], [4.363, 1.304, 23.384], [2.586, 9.09, 20.103], [8.496, 9.926, 15.156], [2.614, 5.408, 23.804], [6.848, 7.671, 16.805], [3.637, 9.91, 17.081], [0.592, 4.142, 18.345], [6.112, 3.968, 22.278], [6.115, 0.156, 23.811], [0.861, 1.301, 23.384], [7.861, 10.335, 21.99], [6.194, 3.287, 19.967], [1.202, 6.727, 17.617], [8.121, 8.464, 18.192], [2.508, 3.918, 20.043], [0.346, 6.979, 15.755], [4.194, 2.701, 19.747], [7.863, 6.557, 23.375], [4.36, 7.805, 21.797], [0.863, 10.336, 21.983], [2.535, 0.016, 18.65], [2.612, 2.598, 23.759], [7.858, 2.558, 21.799], [7.565, 5.979, 18.164], [0.986, 7.811, 19.52], [6.115, 7.848, 23.752], [7.862, 1.306, 23.383], [4.364, 10.333, 21.996], [2.613, 3.966, 22.283], [9.72, 1.274, 19.695], [9.323, 8.164, 15.731], [9.597, 8.894, 20.175], [2.92, 6.647, 19.465], [6.113, 9.219, 22.28], [9.612, 9.222, 22.269], [6.263, 4.325, 17.646], [5.528, 0.673, 17.004], [7.634, 0.496, 11.443], [4.364, 6.552, 23.379], [2.607, 7.85, 23.75], [9.605, 2.602, 23.761], [7.859, 7.807, 21.79], [2.418, 5.081, 18.19], [2.484, 1.411, 20.129], [9.614, 5.413, 23.802], [4.362, 5.081, 21.989], [7.422, 0.914, 18.827], [9.613, 7.853, 23.74], [9.199, 10.217, 18.475], [4.36, 2.554, 21.799], [2.612, 9.219, 22.275], [4.488, 1.091, 18.689], [6.902, 8.302, 14.752], [9.511, 3.743, 20.188], [0.766, 9.426, 18.294], [7.805, 7.359, 19.805], [9.614, 0.158, 23.8], [6.113, 5.406, 23.803], [9.726, 6.39, 19.582], [1.903, 7.912, 14.782], [0.798, 2.55, 19.682], [2.608, 0.156, 23.803], [1.415, 1.645, 17.859], [7.862, 5.085, 21.987], [0.865, 7.807, 21.786], [6.11, 2.599, 23.754], [9.611, 3.97, 22.284], [8.108, 3.504, 18.179], [6.114, 8.778, 20.193], [4.364, 4.241, 18.303], [10.257, 2.974, 15.322], [1.027, 1.61, 11.378], [5.269, 7.644, 17.915], [9.432, 10.252, 13.369], [5.986, 6.243, 20.125], [6.061, 2.605, 16.624], [3.775, 7.827, 11.295], [7.973, 2.367, 19.721], [9.38, 4.943, 18.472], [1.362, 2.528, 16.149], [2.038, 1.276, 15.128], [4.815, 0.658, 15.133], [4.774, 7.456, 19.77], [2.334, 4.064, 16.409], [9.388, 4.479, 14.945], [7.619, 4.416, 14.3], [1.68, 8.676, 12.242], [2.791, 7.49, 13.132], [5.96, 6.408, 13.357], [3.068, 9.968, 15.106], [5.703, 2.225, 14.094], [6.873, 9.822, 16.582]]}, "structure_after_r2SCAN": {"cell_angstrom": [10.5, 10.5, 29.0], "elements": "O Si O O O Si Si Si Si O O Si O O Si O O Si O O O Si O O O O O Si Si Si O O O O O Si O Si O Si O O O Si Si O O O Si Si O O Si O Si O O O O O O Si O O Si O O O O O O Si Hf O O Hf O Hf O Hf O O Hf O Hf O O O O O Hf Hf Hf O O Hf O O O Hf O Hf O Hf O O O O Hf Hf Hf Hf O Hf O O O Hf O O O O O Hf O Hf O O O O Hf O O O O Hf O O O O O Hf O O O O O O O O O O Ti Ti Ti O O Ti O Ti O O Ti O Yb Yb O", "tags": "00010110100001111010110111100011010001011100000110011110100001100101011122221121112222111111222122112222111122111222211221212211111221112122221111111111111111111111111", "positions_angstrom": [[9.705, 2.914, 5.271], [5.353, 4.503, 6.682], [2.316, 9.972, 5.796], [5.912, 3.83, 10.638], [0.91, 6.389, 7.612], [0.226, 8.784, 9.215], [5.841, 8.109, 13.52], [0.956, 6.766, 6.012], [6.005, 5.28, 14.362], [6.154, 0.969, 7.877], [7.594, 1.298, 5.709], [10.492, 2.656, 8.421], [0.578, 3.699, 7.326], [7.559, 8.839, 10.015], [4.677, 2.75, 10.936], [1.638, 7.888, 9.633], [2.602, 10.263, 10.278], [9.18, 1.547, 6.048], [5.42, 10.115, 10.037], [6.654, 5.392, 6.303], [0.755, 4.11, 11.953], [2.582, 8.741, 10.864], [1.204, 1.643, 8.799], [9.18, 2.422, 12.29], [10.294, 5.845, 14.139], [5.078, 1.853, 12.171], [6.046, 5.824, 15.947], [7.882, 5.614, 7.308], [3.874, 9.891, 6.332], [2.011, 6.292, 8.797], [9.231, 0.468, 16.536], [6.932, 6.251, 10.125], [5.508, 2.968, 6.165], [2.546, 5.828, 12.579], [10.183, 0.298, 5.698], [0.75, 9.684, 6.261], [4.953, 0.424, 5.63], [7.979, 7.404, 9.532], [9.308, 1.839, 7.646], [2.199, 4.692, 11.511], [0.057, 10.048, 10.192], [3.335, 3.611, 11.26], [0.666, 5.363, 5.189], [6.073, 1.426, 6.312], [3.725, 6.947, 6.495], [9.153, 5.271, 6.463], [5.13, 4.514, 8.303], [1.943, 5.251, 9.947], [10.435, 2.852, 11.39], [10.303, 4.247, 6.005], [4.221, 5.457, 6.037], [9.971, 3.213, 9.848], [1.262, 0.677, 10.122], [4.304, 8.527, 13.934], [6.359, 4.802, 9.46], [3.804, 10.355, 7.897], [7.486, 1.228, 14.0], [2.442, 7.147, 5.559], [4.506, 8.368, 6.258], [0.769, 9.697, 7.894], [0.193, 8.203, 5.795], [6.693, 9.808, 10.967], [6.311, 9.002, 12.288], [7.91, 7.113, 7.958], [4.909, 0.551, 8.846], [4.826, 4.26, 14.147], [7.689, 4.542, 8.529], [4.369, 1.916, 9.552], [3.37, 6.848, 8.091], [9.373, 5.577, 16.48], [9.653, 7.619, 9.555], [8.451, 1.007, 12.699], [0.687, 6.77, 23.25], [0.678, 2.767, 21.682], [0.686, 5.293, 21.866], [4.185, 1.516, 23.262], [2.407, 9.302, 19.988], [8.396, 10.002, 15.091], [2.436, 5.619, 23.682], [6.667, 7.776, 16.751], [3.48, 10.1, 16.996], [0.443, 4.363, 18.278], [5.934, 4.179, 22.156], [5.936, 0.367, 23.688], [0.683, 1.512, 23.261], [7.682, 10.546, 21.867], [6.024, 3.474, 19.779], [1.031, 6.937, 17.58], [7.967, 8.595, 18.079], [2.337, 4.115, 19.955], [0.29, 7.062, 15.662], [4.009, 2.885, 19.634], [7.685, 6.768, 23.252], [4.181, 8.016, 21.674], [0.685, 10.548, 21.86], [2.362, 0.236, 18.545], [2.433, 2.809, 23.636], [7.68, 2.769, 21.676], [7.378, 6.119, 18.104], [0.794, 8.046, 19.42], [5.937, 8.058, 23.63], [7.684, 1.517, 23.26], [4.186, 10.544, 21.873], [2.435, 4.177, 22.16], [9.544, 1.487, 19.541], [9.435, 8.379, 15.607], [9.42, 9.102, 20.065], [2.758, 6.849, 19.4], [5.934, 9.43, 22.158], [9.434, 9.433, 22.146], [6.098, 4.439, 17.6], [5.407, 0.781, 16.982], [7.61, 0.576, 11.358], [4.185, 6.763, 23.257], [2.428, 8.061, 23.627], [9.427, 2.813, 23.638], [7.68, 8.018, 21.667], [2.264, 5.296, 18.137], [2.301, 1.618, 20.022], [9.436, 5.624, 23.68], [4.184, 5.292, 21.867], [7.231, 1.06, 18.696], [9.435, 8.064, 23.617], [9.006, 10.384, 18.385], [4.181, 2.765, 21.677], [2.433, 9.43, 22.152], [4.313, 1.268, 18.612], [6.919, 8.314, 14.707], [9.325, 3.942, 20.078], [0.589, 9.667, 18.221], [7.608, 7.536, 19.714], [9.436, 0.369, 23.678], [5.935, 5.617, 23.68], [9.536, 6.601, 19.506], [1.91, 7.942, 14.747], [0.629, 2.758, 19.574], [2.43, 0.367, 23.681], [1.284, 1.895, 17.756], [7.684, 5.296, 21.864], [0.687, 8.018, 21.663], [5.932, 2.81, 23.631], [9.433, 4.181, 22.161], [7.972, 3.656, 18.047], [5.951, 8.974, 20.068], [4.171, 4.404, 18.19], [10.14, 3.132, 15.249], [1.006, 1.628, 11.38], [5.074, 7.788, 17.81], [9.346, 10.313, 13.305], [5.819, 6.429, 20.043], [5.898, 2.73, 16.567], [3.806, 7.853, 11.279], [7.816, 2.542, 19.593], [9.212, 5.145, 18.396], [1.273, 2.784, 16.053], [2.015, 1.528, 15.058], [4.748, 0.772, 15.09], [4.584, 7.642, 19.674], [2.13, 4.407, 16.301], [9.23, 4.628, 14.881], [7.445, 4.478, 14.222], [1.707, 8.726, 12.242], [2.819, 7.53, 13.151], [5.836, 6.506, 13.293], [2.99, 10.165, 14.997], [5.656, 2.358, 14.113], [6.703, 9.906, 16.469]]}, "run_times": ["melt and quench of 2 cells with the learned potential PET-MAD, 64 runs (167 atoms): 2,597 to 5,814 s each on 4 vCPUs (AMD EPYC, Intel Xeon).", "r²SCAN relaxation in VASP, 128 runs (167 atoms): 1,083 to 16,173 s each on 16 vCPUs (AMD EPYC, Intel Xeon).", "HSE06 single point in VASP, 4 runs (167 atoms): 1,856 to 2,210 s each on 16 vCPUs (AMD EPYC, Intel Xeon)."]}